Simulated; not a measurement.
{"formula": "La2Pd4GaP3", "space_group": "P-4m2", "property": "electric field gradients and quadrupole couplings", "method": {"name": "r²SCAN", "program": "dft", "known_error": "In our tests on 74 crystals, 83 quadrupole couplings of various elements lay typically 10% from the measured ones, and within 25% four times in five, though small ones can be far off."}, "notes": ["The gradients are for atoms at rest. Vzz is the tensor's principal value of largest size. A coupling is the size of eQVzz/h, for the isotope's tabulated quadrupole moment Q (Stone, IAEA, INDC(NDS)-0833, 2021). A site's number counts its element's sites in the structure's order."], "caution": "Some of these results are doubtful; see the notes after them.", "values": {"sites": {"La": {"Vzz_1e21_V_per_m2": -4.97, "asymmetry": 0.44, "isotope": "139La", "quadrupole_coupling_size_MHz": 24.7, "highest_NQR_line_MHz": 5.19}, "Pd1": {"Vzz_1e21_V_per_m2": null}, "Pd2": {"Vzz_1e21_V_per_m2": null}, "Pd3": {"Vzz_1e21_V_per_m2": null}, "Ga": {"Vzz_1e21_V_per_m2": -8.65, "asymmetry": 0.0, "Vzz_axis": "along c", "isotope": "69Ga", "quadrupole_coupling_size_MHz": 35.8, "highest_NQR_line_MHz": 17.9}, "P1": {"Vzz_1e21_V_per_m2": -4.13, "asymmetry": 0.0}, "P2": {"Vzz_1e21_V_per_m2": 1.78, "asymmetry": 0.93}}}, "structure": {"cell": {"a": 4.254, "c": 10.077}, "sites": [["La", "2g", 0, 0.5, 0.2445], ["Pd", "1a", 0, 0, 0], ["Pd", "1b", 0.5, 0.5, 0], ["Pd", "2g", 0, 0.5, 0.6285], ["Ga", "1c", 0.5, 0.5, 0.5], ["P", "1d", 0, 0, 0.5], ["P", "2g", 0, 0.5, 0.8665]], "relaxed_in": "r²SCAN", "starting_structure": "a calculated one from the Alexandria database"}, "ground_state": {"method": "r²SCAN", "program": "dft", "energy_above_hull_meV_per_atom": 82, "magnetic_order": "none"}, "notes_on_the_results": {"notes": ["In 10²¹ V/m², Vzz comes out as +1.45 (asymmetry 0.00) at Pd1, +0.39 (asymmetry 0.00) at Pd2 and −3.67 (asymmetry 0.67) at Pd3. That isn't given as a value, since it's what is left of large parts that cancel, on which our codes have disagreed.", "By Löwdin's projections, Ga's p orbital along the axis of Vzz holds 0.88 electrons, and the two across it 0.65 each on average. These counts move charge from anions to cations, so they compare only between sites with like neighbours, and to about 0.03 electron. In our tests such counts followed large changes of a gradient, but not always those of about 10%.", "At La, P1 and P2, a coarser mesh of k-points may change the gradient by up to a quarter, or by 0.04 × 10²¹ V/m² where it is small.", "Where the asymmetry is near 1, Vzz's sign and axis say little."]}, "run_times": {"this_property": ["r²SCAN single point with electric field gradients (10 atoms, 2,250 k-points): 22 s on 16 vCPUs (AMD EPYC).", "r²SCAN single point with electric field gradients (10 atoms, 1,024 k-points): 41 s on 4 vCPUs (AMD EPYC).", "r²SCAN single point (10 atoms, 486 k-points): 34 s on 4 vCPUs (AMD EPYC).", "Together these used 11 vCPU-minutes."]}}